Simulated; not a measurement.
{"formula": "V0.733Ni0.267B", "space_group": "Cmcm", "property": "random alloy", "of": {"alloy": "V1-xNixB", "x": 0.267}, "method": {"name": "r²SCAN on a special quasirandom cell of 60 atoms, at 0 K and without the entropy of mixing", "program": "The DFT code, and icet 4.0 for the arrangement", "known_error": "We have no test on such alloys, and in our tests on eight alloys of two metals, the mixing energy missed the measured or fitted one by 17 meV per atom on average, and by 48 in Cu–Au."}, "notes": ["Neither end member was found to have moments, and the cell was calculated without spin.", "The distances are means over each shared site's 7 nearest atoms.", "The formation energy is relative to bcc V, ferromagnetic fcc Ni and α-rhombohedral B.", "Our list of phases has no other structure of this formula, so none was compared."], "structure": {"cell": {"a": 3.023, "b": 7.905, "c": 2.938}, "sites": [[{"V": 0.733, "Ni": 0.267}, "4c", 0, 0.1453, 0.25], ["B", "4c", 0, 0.4367, 0.25]], "relaxed_in": "r²SCAN", "starting_structure": "one between the relaxed VB and NiB, both begun in the structure of VB, which is a measured one from the Crystallography Open Database"}, "values": {"mixing_energy_meV_per_atom": 91.7, "interaction_parameter_eV_per_shared_site": 0.937, "formation_energy_eV_per_atom": -0.646, "density_g_per_cm3": 6.04, "volume_Å3_per_atom": 8.78, "volume_above_vegards_law_percent": 1.1, "mean_nearest_neighbour_distances_Å": {"V–B": 2.23, "Ni–B": 2.21}}, "ground_state": {"method": "r²SCAN", "program": "dft", "energy_above_hull_meV_per_atom": 129}, "notes_on_the_results": {"notes": ["Among measured and predicted phases the hull is of V3B4 (P-4m2), VB (Cmcm) and Ni3B (Pnma), and lies 37 meV per atom below the end members in this structure, from which the mixing energy is taken.", "The mixing energy takes the end members on the cell's own k-points, and would be 91.6 meV per atom with them on their usual meshes. In our tests on small cells of metals, the k-points left errors of up to 4 meV per atom in the mixing energy.", "The structure is the supercell's average, in VB's symmetry, and the atoms lie up to 0.08 Å from its sites. A learned potential took the relaxation's first steps, and DFT finished it."]}, "run_times": {"this_property": ["r²SCAN single point, 16 runs: from 4 s (4 atoms, 960 k-points, light settings) to 33 s (4 atoms, 2,700 k-points) on 4 vCPUs (AMD EPYC), summing to 2.2 min.", "r²SCAN single point, 3 runs: from 6 s (8 atoms, 486 k-points, spin-polarised, light settings) to 2.6 min (60 atoms, 180 k-points) on 16 vCPUs (AMD EPYC), summing to 2.9 min.", "r²SCAN relaxation, 4 runs (4 atoms): from 6 s (576 k-points, 7 steps) to 12 s (1,200 k-points, 7 steps) on 4 vCPUs (AMD EPYC), summing to 37 s.", "r²SCAN relaxation, 3 runs: from 10 s (4 atoms, 5,760 k-points, 5 steps) to 3.1 min (60 atoms, 100 k-points, 5 steps) on 16 vCPUs (AMD EPYC), summing to 3.6 min.", "r²SCAN single point with band energies, 2 runs (4 atoms): 9 s (1,200 k-points, bands at 876 k-points) and 12 s (1,440 k-points, bands at 1,002 k-points) on 4 vCPUs (AMD EPYC).", "The learned potential PET-OMat, first guess at the structure, which DFT may not use (4 atoms): 10 s on 4 vCPUs (AMD EPYC).", "The learned potential PET-MAD, relaxations of the shaken end members, with the choice of their supercell (60 atoms): 30 s on 4 vCPUs (AMD EPYC).", "icet and the learned potential PET-MAD, search for a special quasirandom structure, and its relaxation to start DFT from (60 atoms): 27 s on 4 vCPUs (Intel Xeon).", "Together these used 2.0 vCPU-hours.", "Its runs, timed or not, include those on its pure end members."]}}